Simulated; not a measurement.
{"step": "Ni(CH3CH(CH2)CH3)Cl* → NiCl* + CH3CH(CH2)CH3*", "abbreviations": {"CH3CH(CH2)CH3": "isobutyl, C4H9"}, "face": "NiAl(110)", "about": "Part of a network of reactions for the thermal atomic layer deposition of NiAl on itself. The slab was cut from the crystal at rev-vdW-DF2's lattice (a = 2.881 Å), and is 6.2 Å thick, with its lowest 50% of atoms held and Al and Ni outermost. In rev-vdW-DF2 it had the lowest surface energy of 8 endings of 5 low-index faces that aren't polar, each in its smallest cell, at chemical potentials midway between those of the film's equilibria with its two neighbouring solids. In rev-vdW-DF2's tests of this slab with Cl, CO and an adatom, a finer k-mesh than the energies' moved an energy of adsorption by up to 0.02 eV (1.2%), a wider cell (where the site was the same) by 0.01 eV (1.1%), and more held layers by 0.04 eV (2.9%), where the percentages are of those energies' mean size.", "method": "Plane-wave PAW DFT in our DFT code. rev-vdW-DF2 made the structures and vibrations, from starts that learned potentials proposed, and r²SCAN+rVV10, optB88-vdW and RPBE are single points on those structures. optB88-vdW is close kin to rev-vdW-DF2, so their agreement shows little, and RPBE has no dispersion, so it binds large fragments too weakly. A star marks what is adsorbed. Each fragment is alone in its cell on a clean face, where a film that grows is crowded and rough. Energies are electronic, with no zero-point energy unless they say so. The slab is Al32Ni32, with its lowest 32 atoms held, in a cell of 0.94 nm² by 25 Å, with a dipole correction. Its k-mesh is 2×2 shifted for structures and 3×3 for energies, which are extrapolated from a Gaussian smearing of 0.2 eV. Each energy had a search for lower electronic states. rev-vdW-DF2's also tested for a magnet, and the other methods have spin only where it found one. Wavenumbers are with the slab held still, so by the reduced mass the stretch of a bond to one of its atoms is too low, by up to about half where that atom is much the lighter. Reactants and products are each at their lowest found, and apart, from runs that aren't among those timed here. Atoms count as bonded within 1.22 times the sum of their covalent radii plus 0.1 Å, and hollows of different stacking aren't told apart.", "search": "The learned potential PET-MAD began 18 scans and 40 guesses with the bonds half made, and refined the lowest, which it also tried at 24 other places. Another learned potential climbed from 32 copies of the lowest tops. DFT tried 3 of the lowest paths, and a lower one may exist. Moves between sites and conformers are taken to be faster than the step. One calculator jumped between all these structures, which is the likely cause of any warning on its trajectory's energy.", "known_errors": ["Against 15 barriers of small molecules on Ru, Rh, Ir and NiAl, derived from measurements (three are those of functionals that match molecular beams, one of them RPBE), the mean absolute error was 0.41 eV (46% of the mean size) in rev-vdW-DF2, 0.50 (55%) in r²SCAN+rVV10, 0.35 (39%) in optB88-vdW and 0.16 (18%) in RPBE. On average rev-vdW-DF2 put the 7 from the gas 0.56 eV (77%) too low, the 5 splittings on the surface 0.29 eV (31%) too low and the 3 recombinations 0.28 eV (22%) too high. In rev-vdW-DF2, 29 differences between them of over 0.2 eV (0.87 on average) were 58% off, and 86% had the right sign. So rev-vdW-DF2 missed our pass mark (0.2 eV and 25%, with differences under 50% off and 85% right in sign). RPBE met it. Trends between faces are barely tested. No measured case had a halogen, a precursor or a large ligand, or was on Mo or a silicide.", "In all 26 whole reactions that were checked against tabulated enthalpies (of metal halides, carbonyls and RuO₄), all four methods put the way from the gaseous precursor to the film too far uphill, by a mean 1.6 to 1.9 eV a molecule (47% to 57% of the mean size). Their spread doesn't show this error, and how it's shared among the steps is unknown.", "A random 162 steps were searched again on PET-MAD alone, about three times as hard and from another seed. In rev-vdW-DF2 its top was over 0.1 eV lower (about 14% of a typical barrier) in 24, and that much higher in 11. Only 10 of the lower ones were converged saddles that lead to the products, and those were at most 0.5 eV lower.", "As a test of the program alone, VASP made r²SCAN+rVV10 single points on the same structures for 1099 steps of smaller fragments without spin. Its barriers differed from our DFT code's by a mean 0.004 eV (0.6% of their mean size), and by at most 0.03."], "outcome": "The top is a saddle that was converged on DFT's forces, with a negative curvature along its mode. DFT relaxations from its two sides gave the structures before and after it. Those could stop at 0.05 eV/Å, so either may be a shelf and no true minimum.", "top_above_the_reactants_eV": {"rev-vdW-DF2": 0.68, "r²SCAN+rVV10": 0.68, "optB88-vdW": 0.68, "RPBE": 0.88, "range": "0.20 eV, 27% of their mean size (0.00 eV without RPBE)"}, "reaction_energy_eV": {"rev-vdW-DF2": 0.48, "r²SCAN+rVV10": 0.54, "optB88-vdW": 0.47, "RPBE": 0.5, "range": "0.07 eV, 14% of their mean size (0.07 eV without RPBE)", "signs": "agree"}, "rates": {"about": "By transition-state theory, at kT/h over the highest in free energy of the top and the two sides, with no tunnelling, diffusion or count of equivalent paths. Where two fragments meet, a constant is per site, and is to be multiplied by both coverages. The adsorbate's atoms vibrate harmonically on a rigid slab, with imaginary modes and those under 50 cm⁻¹ raised to that, which understates the entropy of what is loosely bound.", "°C": [200, 300, 400], "forward": {"rev-vdW-DF2_zero_point_change_to_the_top_eV": -0.04, "rev-vdW-DF2_prefactor_over_the_top_at_300_°C_per_s": "3.1e+12", "log10_rate_constant_per_s": {"rev-vdW-DF2": [5.7, 6.9, 7.8], "r²SCAN+rVV10": [5.6, 6.9, 7.7], "optB88-vdW": [5.7, 6.9, 7.8], "RPBE": [3.5, 5.1, 6.3], "range": [2.2, 1.8, 1.5], "range_without_RPBE": [0.1, 0.0, 0.1]}}, "backward": {"rev-vdW-DF2_zero_point_change_to_the_top_eV": -0.04, "rev-vdW-DF2_prefactor_over_the_top_at_300_°C_per_s": "2.4e+12", "log10_rate_constant_per_s": {"rev-vdW-DF2": [10.7, 11.0, 11.2], "r²SCAN+rVV10": [11.2, 11.5, 11.6], "optB88-vdW": [10.6, 10.9, 11.2], "RPBE": [8.7, 9.3, 9.8], "range": [2.5, 2.2, 1.8], "range_without_RPBE": [0.6, 0.6, 0.4]}}}, "in_rev-vdW-DF2": {"apart": {"Ni(CH3CH(CH2)CH3)Cl*": "Ni to 2 Al and 2 Ni; C to 1 Al; Cl to 1 Al", "NiCl*": "Ni to 2 Al and 2 Ni; Cl to 1 Al", "CH3CH(CH2)CH3*": "C to 1 Al and 1 Ni"}, "along_the_path": {"before": {"eV_against_the_top_on_the_structures_mesh": -0.2, "parting_Ni1–C2_Å": 2.14, "bonded": "Ni to 2 Al and 2 Ni; C to 1 Ni; Cl to 1 Al"}, "top": {"eV_against_the_top_on_the_structures_mesh": 0.0, "parting_Ni1–C2_Å": 2.88, "bonded": "Ni to 2 Al and 2 Ni; C to 1 Al and 1 Ni; Cl to 1 Al"}, "after": {"eV_against_the_top_on_the_structures_mesh": -0.18, "parting_Ni1–C2_Å": 3.46, "bonded": "Ni to 2 Al and 2 Ni; C to 1 Al; Cl to 1 Al"}}, "at_the_top": {"bonds_to_the_slab_Å": {"Ni1–Ni(s)": [2.29, 2.37], "Ni1–Al(s)": [2.42, 2.43], "C2–Al(s)": [2.18], "C2–Ni(s)": [2.24], "Cl15–Al(s)": [2.42]}, "own_bonds_Å": {"C2–C5": 1.55, "C5–C7": 1.53, "C5–C11": 1.53, "Ni1–Cl15": 2.22}, "bader_charge_e": -1.65, "bader_charges_e": {"Ni1": -0.44, "C2": -0.58, "C5": 0.07, "C7": 0.02, "C11": 0.01, "Cl15": -0.68}, "work_function_eV": {"clean": 4.89, "with_it": 4.62}, "d_band_centre_of_the_bonded_atoms_when_clean_eV": -1.53, "largest_move_of_a_slab_atom_Å": 0.42, "wavenumbers_cm-1": "92i 54 66 76 102 108 128 141 147 173 191 231 248 290 294 380 422 508 799 892 920 940 1021 1027 1110 1150 1166 1273 1279 1313 1347 1368 1424 1429 1443 1445 2624 2727 2874 2912 2919 2971 2979 2996 3000", "structure_Å": "Ni1 0.00 0.00 1.43; C2 -2.33 -1.63 1.89; H3 -1.27 -1.34 2.15; H4 -2.89 -0.76 2.29; C5 -2.67 -2.91 2.69; H6 -2.81 -3.76 1.98; C7 -1.52 -3.31 3.62; H8 -0.58 -3.46 3.06; H9 -1.76 -4.25 4.15; H10 -1.33 -2.52 4.37; C11 -3.98 -2.73 3.46; H12 -4.26 -3.66 3.98; H13 -4.81 -2.46 2.78; H14 -3.88 -1.93 4.21; Cl15 1.60 -1.02 2.57; Al(s) -1.64 1.09 0.02; Al(s) 1.63 -1.28 0.17; Ni(s) 0.98 1.27 -0.20; Ni(s) -1.10 -1.57 0.03; Al(s) -3.46 -1.28 0.07"}}, "run_times": ["a search for a fragment's poses with the learned potential PET-MAD (79 atoms): 597 s on 16 vCPUs (Intel Xeon).", "a search for a step's saddles with the learned potential PET-MAD (79 atoms): 1,532 s on 16 vCPUs (AMD EPYC).", "rev-vdW-DF2 search for a saddle and its ends in our DFT code, with the learned potential PET-MAD choosing the steps, 2 runs (79 atoms): 702 to 1,836 s each on 16 vCPUs (AMD EPYC, Intel Xeon).", "rev-vdW-DF2 relaxation of a slab in our DFT code (64 atoms): 23 s on 16 vCPUs (AMD EPYC).", "rev-vdW-DF2 single point on a slab in our DFT code, with a search for lower electronic states, 3 runs (64 to 79 atoms): 12 to 602 s each on 16 vCPUs (AMD EPYC, Intel Xeon).", "r²SCAN+rVV10 single point on a slab in our DFT code, with a search for lower electronic states, 2 runs (64 to 79 atoms): 68 to 107 s each on 16 vCPUs (AMD EPYC).", "optB88-vdW single point on a slab in our DFT code, with a search for lower electronic states, 2 runs (64 to 79 atoms): 25 to 37 s each on 16 vCPUs (AMD EPYC).", "RPBE single point on a slab in our DFT code, with a search for lower electronic states, 2 runs (64 to 79 atoms): 17 to 32 s each on 16 vCPUs (AMD EPYC).", "searches for saddles and their ends with a learned potential, and not DFT (79 atoms): 28 s on one shared H100.", "rev-vdW-DF2 force constants of an adsorbate by finite differences in our DFT code, 3 runs (79 atoms): 273 to 336 s each on 16 vCPUs (AMD EPYC)."]}